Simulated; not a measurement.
{"series": "Knocking Ti, kicked with one shared ligand, off bare TiN(100), along the normal, after a modification (N replaced by 3 Cl)", "what_changes": "the coverage, and with it the site", "about": "These values are gathered from the members' own records, and the series may have further members that aren't given here. A pair of members is compared in the methods that have both. The methods disagree on it if two put it in opposite orders, each by more than any stated margin, and it's otherwise too close to tell if one is within that margin. Signs are counted likewise. A percentage is null where the mean size is within the margin. Agreement between methods doesn't show that they're right.", "quantities": [{"quantity": "the least kick that takes it off, in eV", "methods_and_checks": ["Molecular dynamics in r²SCAN in VASP, on few k-points, with each threshold found to within 3%. Where surfaces are compared, each has one site, chosen for its few bonds to the host, and beside a foreign atom if any is. It needn't be the easiest site. A group's atoms all get the same velocity, and the threshold for a recoil of just one of them could be quite different. A sample was searched again in other functionals. Three thresholds in r²SCAN were checked against electron-beam damage. A threshold's largest part is the energy to free an atom, which was checked by 24 elements' cohesive energies, without zero-point or spin–orbit terms. In r²SCAN those are a mean of 0.36 eV (6%) off, and the differences between elements 0.51 eV (25%), of which 94% have the right sign. The three thresholds meet the marks that were set beforehand, and those differences miss theirs, of 20%. Neither check has a surface of this sort, so it's unchecked."], "members": [{"member": "1 in the cell, or 1.4 per nm²: TiCl from atom 48, with 7 bonds to N and Ti", "note": "TiCl₃ leaves.", "r²SCAN": 9.51}, {"member": "2 in the cell, or 2.8 per nm²: TiCl from atom 52, with 5 bonds to Cl, N and Ti", "r²SCAN": 10.3}]}, {"quantity": "the frozen removal energy, in eV", "methods_and_checks": ["In VASP, on few k-points. The energy to take the kicked atoms far away with every atom frozen, theirs and the slab's, as single points on the r²SCAN structure. The slab and the free atoms are each neutral, and each the lowest that a few starting spins led to. The other methods start from r²SCAN's electronic states, and only rVV10 has long-range dispersion. Nothing relaxes, so it's more than a desorption energy. It can't be measured."], "members": [{"member": "1 in the cell, or 1.4 per nm²: TiCl from atom 48, with 7 bonds to N and Ti", "r²SCAN": 9.3, "r²SCAN+rVV10": 9.78, "PBEsol": 10.68, "RPBE": 8.39}, {"member": "2 in the cell, or 2.8 per nm²: TiCl from atom 52, with 5 bonds to Cl, N and Ti", "r²SCAN": 7.78, "r²SCAN+rVV10": 8.19, "PBEsol": 8.91, "RPBE": 6.92}], "agreement": {"margin": 0.1, "all methods": {"on_each_member's_sign": {"agree": 2, "disagree": 0}, "on_each_pair's_order": {"agree": 1, "disagree": 0}}, "r²SCAN+rVV10 against r²SCAN": {"on_each_member's_sign": {"agree": 2, "disagree": 0}, "on_each_pair's_order": {"agree": 1, "disagree": 0}, "mean_difference": 0.445, "mean_absolute_difference_as_percent_of_the_mean_size": 5.2, "mean_absolute_difference_in_changes_between_members_as_percent_of_their_mean_size": 4.6}, "PBEsol against r²SCAN": {"on_each_member's_sign": {"agree": 2, "disagree": 0}, "on_each_pair's_order": {"agree": 1, "disagree": 0}, "mean_difference": 1.25, "mean_absolute_difference_as_percent_of_the_mean_size": 14.7, "mean_absolute_difference_in_changes_between_members_as_percent_of_their_mean_size": 16.4}, "RPBE against r²SCAN": {"on_each_member's_sign": {"agree": 2, "disagree": 0}, "on_each_pair's_order": {"agree": 1, "disagree": 0}, "mean_difference": -0.885, "mean_absolute_difference_as_percent_of_the_mean_size": 10.4, "mean_absolute_difference_in_changes_between_members_as_percent_of_their_mean_size": 3.3}}}]}